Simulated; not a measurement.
{"formula": "KLiAg2Cl4", "space_group": "I222", "property": "orbital make-up of the electronic states", "method": {"name": "r²SCAN+rVV10, with Löwdin's projections of the states", "program": "our DFT code", "known_error": "In our tests on 61 crystals, our DFT code and VASP agreed within 0.05 eV on a centre and 1 point on a share nine times in ten, but another choice of orbitals often changes a share by 10 to 60% of itself, and typically moves a centre by 0.1 eV, or by 0.3 for an early metal's d and 0.7 for a metal's p."}, "notes": ["Our DFT code projects the states on free atoms' orbitals, made orthogonal by Löwdin's method, and our own script averages over energy, so counts and shares are approximate.", "A shell's centre is the mean energy of the middle 80% of its filled states, over all its element's atoms, and its marks are the means around their 10% and 90% points. Its count includes its share of the bonds, so a formally empty shell has one too.", "Energies are from the valence-band top, and states are counted down to −12 eV, or −17 for K 3p and Cl 3p. A shell may have gaps between its marks, so its centre is a mean and needn't be a level. Weight in a distant band can pull a mark far out, and the centre too.", "The shares of the highest filled and the lowest empty state are means over any states that are degenerate with them. Those within 0.3 eV can differ, since a flatter band nearby can outweigh that state.", "The remaining notes are on the crystal's structure and ground state.", "r²SCAN+rVV10 puts Cu's and Ag's filled d levels too high, so such a compound's gap is typically 1 to 2 eV too narrow, and can close."], "caution": "Some of these results are doubtful; see the notes after them.", "structure": {"cell": {"a": 6.857, "b": 7.061, "c": 7.634}, "sites": [["K", "2a", 0, 0, 0], ["Li", "2c", 0, 0, 0.5], ["Ag", "4j", 0, 0.5, 0.1913], ["Cl", "8k", 0.2042, 0.2024, 0.341]], "relaxed_in": "r²SCAN+rVV10", "starting_structure": "a calculated one from the Alexandria database"}, "values": {"filled_shells": {"K 3p": {"electrons_per_atom": 6.0, "centre_eV": -13.03, "lower_mark_eV": -13.1, "upper_mark_eV": -13.0}, "Ag 4d": {"electrons_per_atom": 9.9, "centre_eV": -2.88, "lower_mark_eV": -4.5, "upper_mark_eV": -1.5}, "Cl 3p": {"electrons_per_atom": 5.7, "centre_eV": -3.25, "lower_mark_eV": -4.8, "upper_mark_eV": -1.6}}, "shares_within_0.3_eV_of_the_valence_band_top_percent": {"Cl 3p": 51, "Ag 4d": 46, "the rest": 2}, "shares_within_0.3_eV_of_the_conduction_band_bottom_percent": {"Cl 3p": 13, "Ag 4d": 7, "the rest": 81}, "shares_of_the_highest_filled_state_percent": {"Cl 3p": 54, "Ag 4d": 45, "the rest": 1}, "shares_of_the_lowest_empty_state_percent": {"Cl 3p": 10, "Ag 4d": 7, "the rest": 83}}, "ground_state": {"method": "r²SCAN+rVV10", "program": "our DFT code", "energy_above_hull_meV_per_atom": 24, "magnetic_order": "none"}, "notes_on_the_results": {"notes": ["The highest energy at which K 3p holds most of the states is −12.97 eV, and the next band begins 7.55 eV above that.", "The rest of the states lies in shells that aren't named, such as most elements' outer s, or in no orbital, as between the atoms. At the conduction-band bottom it is so large that the named shells are a poor description. Most metals' empty p shells aren't projected on, so their neighbours' counts and shares take in part of that weight."]}, "run_times": {"this_property": ["Our DFT code, r²SCAN+rVV10 single point with density of states (8 atoms, 5×5×5 k-mesh, 11×11×11 k-mesh for the density of states): 28 s on 16 vCPUs (Intel Xeon)."]}}